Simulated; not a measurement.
{"fragment": "CH3CHCH", "formula": "C3H5", "face": "Ti₅Si₃(0001)", "about": "Part of a network of reactions for the thermal atomic layer deposition of Ti5Si3 on itself. The slab was cut from the crystal at rev-vdW-DF2's lattice (a = 7.444, c = 5.105 Å), and is 7.7 Å thick, with its lowest 53% of atoms held and Si and Ti outermost. In rev-vdW-DF2 it had the lowest surface energy of 13 endings of 3 low-index faces that aren't polar, each in its smallest cell, at chemical potentials midway between those of the film's equilibria with its two neighbouring solids. It's a magnet in rev-vdW-DF2, with up to 0.3 μB on an atom, and the learned potentials that proposed its structures take no spin. In rev-vdW-DF2's tests of this slab with Cl, CO and an adatom, a finer k-mesh than the energies' moved an energy of adsorption by up to 0.005 eV (0.2%), and more held layers by 0.08 eV (3.8%), where the percentages are of those energies' mean size. The moments lie in the slab's held underside, and the calculated crystal has none. They vary by a few μB a cell with the method and the k-mesh, at little cost in energy. r²SCAN+rVV10 would make the clean slab a stronger magnet, and 10 meV an atom lower than without spin, but that state isn't used.", "method": "Plane-wave PAW DFT. rev-vdW-DF2 made the structures and vibrations, from starts that learned potentials proposed, and r²SCAN+rVV10, optB88-vdW and RPBE are single points on those structures. optB88-vdW is close kin to rev-vdW-DF2, so their agreement shows little, and RPBE has no dispersion, so it binds large fragments too weakly. A star marks what is adsorbed. Each fragment is alone in its cell on a clean face, where a film that grows is crowded and rough. Energies are electronic, with no zero-point energy unless they say so. The slab is Ti54Si36, with its lowest 48 atoms held, in a cell of 1.44 nm² by 25 Å, with a dipole correction. Its k-mesh is 2×2 shifted for structures and 3×3 shifted for energies, which are extrapolated from a Gaussian smearing of 0.2 eV. Each energy had a search for lower electronic states. rev-vdW-DF2's also tested for a magnet, and the other methods have spin only where it found one. Free molecules and solids were relaxed in rev-vdW-DF2 too, in cells and meshes of their own, and each method has one cutoff for them and the slab. Atoms count as bonded within 1.22 times the sum of their covalent radii plus 0.1 Å, and hollows of different stacking aren't told apart. Wavenumbers are with the slab held still, so by the reduced mass the stretch of a bond to one of its atoms is too low, by up to about half where that atom is much the lighter.", "search": "The learned potential PET-MAD relaxed 112 starts, which were made by docking it at random sites. It then tried 64 changes to the lowest. Another learned potential relaxed 144 more starts. DFT relaxed 5 of the proposed structures.", "known_errors": ["Against 9 binding energies of H, O and small molecules on Ru, Rh and Ir, derived from measurements, the mean absolute error was 0.33 eV (29% of the mean size) in rev-vdW-DF2, 0.49 (43%) in r²SCAN+rVV10, 0.33 (29%) in optB88-vdW and 0.29 (25%) in RPBE. In rev-vdW-DF2, all of them were too strong. RPBE's error is mostly that of NH₃ and two alkanes, which it binds too weakly or not at all. In rev-vdW-DF2, 7 differences between them of over 0.2 eV (0.61 on average) were 25% off, and 100% had the right sign. So rev-vdW-DF2 missed our pass mark (0.2 eV and 25%, with differences under 50% off and 85% right in sign). Trends between faces are barely tested. No measured case had a halogen, a precursor or a large ligand, or was on Mo or a compound.", "A random 75 early fragments were searched again, about three times as hard and from another seed. In rev-vdW-DF2 that found a state over 0.1 eV lower (3% of a mean formation energy) in 6 of them, by at most 0.8 eV. The larger ones among them had had about 50 to 65 starts on PET-MAD, where later ones have 112."], "first_starts_that_became_something_else_on_PET-MAD": {"CH3CCH* + H*": 5}, "formation_energy_eV": {"reaction": "3 CH4(g) → CH3CHCH* + 3.5 H2(g)", "rev-vdW-DF2": 1.14, "r²SCAN+rVV10": 1.4, "optB88-vdW": 1.24, "RPBE": 2.47, "range": "1.33 eV, 85% of their mean size (0.26 eV without RPBE)", "signs": "agree"}, "in_rev-vdW-DF2": {"bonded": "C to 3 Ti; C to 1 Si and 2 Ti; H to 1 Ti", "bonds_to_the_slab_Å": {"C1–Ti(s)": [2.07, 2.15, 2.24], "C3–Ti(s)": [2.29, 2.32], "C3–Si(s)": [2.35], "H4–Ti(s)": [1.99]}, "own_bonds_Å": {"C1–H2": 1.12, "C1–C3": 1.45, "C3–H4": 1.16, "C3–C5": 1.52, "C5–H6": 1.1, "C5–H7": 1.1, "C5–H8": 1.1}, "bader_charge_e": -1.24, "bader_charges_e": {"C1": -0.85, "H2": 0.0, "C3": -0.42, "H4": -0.05, "C5": 0.04, "H6": 0.02, "H7": 0.01, "H8": 0.02}, "work_function_eV": {"clean": 4.54, "with_it": 4.19}, "d_band_centre_of_the_bonded_atoms_when_clean_eV": 0.95, "moment_of_the_cell_μB": {"clean": 2.07, "with_it": 2.31}, "largest_move_of_a_slab_atom_Å": 0.22, "wavenumbers_cm-1": "85 128 210 263 284 351 420 484 612 774 933 966 1029 1086 1166 1360 1415 1419 1448 2297 2730 2910 2963 3006", "poses_and_their_eV_above_it_on_the_structures_mesh": [["C to 3 Ti; C to 1 Si and 2 Ti; H to 1 Ti", 0.0], ["C to 3 Ti; H to 1 Ti; C to 1 Ti", 0.24]], "structure_Å": "C1 0.00 0.00 1.05; H2 0.00 -0.81 1.83; C3 -0.12 1.38 1.49; H4 -1.20 1.78 1.58; C5 0.59 1.86 2.75; H6 0.28 1.26 3.63; H7 1.69 1.74 2.65; H8 0.38 2.92 2.95; Ti(s) -0.04 -1.63 -0.23; Ti(s) -1.63 0.95 -0.17; Ti(s) 1.50 1.00 -0.13; Si(s) -0.01 3.04 -0.17"}, "doubts": ["Some of these results are doubtful; see the notes after them."], "notes_on_the_results": {"doubts": ["It has no spin in r²SCAN+rVV10, which would make the slab a stronger magnet. Its energy includes rev-vdW-DF2's change with spin less the clean slab's, of -0.01 eV.", "It had the program's warning on its electronic state: unconfirmed state.", "In DFT 2 of its 5 starts didn't stay whole, and the lowest of those became CH3CCH* + H*, so this minimum may be a high and short-lived one, whose energy is no guide to how strongly the face binds it."]}, "run_times": ["a search for a fragment's poses with the learned potential PET-MAD (98 atoms): 726 s on 16 vCPUs (AMD EPYC).", "relaxations with a learned potential, and not DFT (98 atoms): 33 s on one shared H100.", "rev-vdW-DF2 relaxation of a slab, 6 runs (90 to 98 atoms): 360 to 3,723 s each on 16 vCPUs (AMD EPYC, Intel Xeon).", "rev-vdW-DF2 single point on a slab, with a search for lower electronic states, 5 runs (90 to 98 atoms): 38 to 9,352 s each on 16 vCPUs (AMD EPYC, Intel Xeon).", "r²SCAN+rVV10 single point on a slab, with a search for lower electronic states, 2 runs (90 to 98 atoms): 334 to 524 s each on 16 vCPUs (AMD EPYC, Intel Xeon).", "optB88-vdW single point on a slab, with a search for lower electronic states, 2 runs (90 to 98 atoms): 889 to 2,043 s each on 16 vCPUs (AMD EPYC, Intel Xeon).", "RPBE single point on a slab, with a search for lower electronic states, 2 runs (90 to 98 atoms): 710 to 1,175 s each on 16 vCPUs (AMD EPYC).", "rev-vdW-DF2 force constants of an adsorbate by finite differences in the DFT code, 2 runs (98 atoms): 1,579 to 1,616 s each on 16 vCPUs (Intel Xeon)."]}